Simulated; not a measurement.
{"material": "amorphous Ge₂₆Se₇₄", "nominal_atomic_percent": {"Ge": 26.0, "Se": 74.0}, "how_its_cells_were_made": "A learned potential (a NEP) cooled 6 melts of about 100 atoms (starting temperature 1200 K) at 0.7 K/ps, under 0.3 GPa, and another, PET-MAD, annealed them. VASP, in r²SCAN+rVV10 without spin, then relaxed each glass's atoms and volume at 0 K. The melts were cooled under a load, which was chosen to bring six trial glasses near their measured densities. So fast a quench leaves more disorder than a real glass has, and the composition may really crystallise or unmix.", "cells": 6, "density": {"method": "The volume that VASP's r²SCAN+rVV10 gave after the learned potential's quench.", "known_error": "It was about 4% under the measured density in 32 chalcogenide glasses and films.", "g_per_cm3": 4.14}, "thermal_conductivity": {"method": "Calculated by the harmonic theory of Allen and Feldman, in r²SCAN+rVV10 without spin, by our plane-wave PAW DFT code. That relaxed each cell's atoms again at its volume, to 0.003 eV/Å, and found its force constants by perturbation theory, at 300 eV and Γ. They were interpolated to 4×4×4 wavevectors, with the long-ranged forces of the Born charges. Those forces are left out in cell 2, where the filled and empty levels at that k-point, which may be a defect's, lie within 0.5 eV, and the levels there are smeared by 0.05 eV. A mode's diffusivity sums its couplings to the others by the heat flux, and we gave that sum's delta function a Gaussian's standard deviation of 0.39 to 0.4 meV, which is four spacings of the lower half of the modes. The modes have Bose–Einstein statistics, and the structure is frozen at every temperature. Anharmonicity, the long free paths of sound waves, any electrons' heat and a film's interfaces are left out.", "known_error": "It usually reads low, and it failed its check on changes. For about 35 chalcogenide glasses and films at room temperature, it gave a median of about 0.75 of the measured value, and 0.6 to 1.15 for eight in ten. Most bulk selenides read about 0.7, as did Ge₂Sb₂Te₅, the best-measured film, while one laboratory's films and two Te-rich glasses mostly read high. It followed the changes among bulk Ge–Ga–Se glasses, but among like tellurides it did worse than assuming none. Other temperatures are unchecked, and many such glasses soften or crystallise below 600 K.", "numerical_tests": "In tests on about ten chalcogenide cells, another k-point moved the value at 300 K by up to 4%, and the recommended 500 eV by about 1% at most. Leaving out the Born charges' forces lowered it by 2 to 6%. VASP's force constants, with our own sum, gave 7% more in one cell. Twice the atoms moved GeSe₂'s by −1 ± 3%.", "at_300_k_w_per_m_k": 0.14, "its_standard_error_over_the_cells": 0.003, "by_cell_at_300_k_w_per_m_k": {"1": 0.132, "2": 0.151, "3": 0.138, "4": 0.143, "5": 0.142, "6": 0.136}, "thermal_diffusivity_at_300_k_mm2_per_s": 0.111, "by_temperature_w_per_m_k": {"100 K": 0.123, "150 K": 0.132, "200 K": 0.137, "250 K": 0.139, "300 K": 0.14, "400 K": 0.142, "500 K": 0.142, "600 K": 0.143}}, "minimum_thermal_conductivity": {"method": "Cahill and Pohl's formula, for comparison, with the speeds of sound from Voigt's averages of VASP's r²SCAN+rVV10 elastic constants. For those a learned potential proposed how the ions follow a strain.", "known_error": "It reads high. For about 35 chalcogenides, the value at 300 K was a median 1.3 times the measured one, and 1.1 to 2.1 for eight in ten. Such cells' Young's moduli average about 14% under the measured ones, so the speeds are probably a little low.", "longitudinal_and_transverse_speeds_km_per_s": [2.09, 1.11], "at_300_k_w_per_m_k": 0.24, "at_high_temperature_w_per_m_k": 0.24}, "thermodynamics": {"method": "Our harmonic sums over the same r²SCAN+rVV10 modes of our DFT code, at constant volume.", "known_error": "They weren't checked against measurements. They leave out anharmonicity, expansion, the glass transition and the configurational entropy.", "heat_capacity_j_per_g_k": {"100 K": 0.216, "150 K": 0.261, "200 K": 0.284, "250 K": 0.296, "300 K": 0.304, "400 K": 0.312, "500 K": 0.316, "600 K": 0.318}, "vibrational_entropy_at_300_k_j_per_k_and_mole_of_atoms": 40.5, "zero_point_energy_mev_per_atom": 28.2}, "vibrations": {"method": "Our sums over the same harmonic r²SCAN+rVV10 modes and Allen–Feldman diffusivities of our DFT code, with the cells pooled. A participation ratio is 1 where all atoms share a mode's energy equally.", "known_error": "They weren't checked against measurements. In four cells of various glasses, VASP's wavenumbers agreed within about 5 cm⁻¹ (root mean square). So small a cell describes the lowest band poorly, and overstates a localised mode's participation ratio.", "columns": ["per cent of the modes", "their mean diffusivity in mm²/s", "per cent of the conductivity at 300 K", "their mean participation ratio at Γ", "per cent of the infrared intensity at Γ, by the Born charges of cells 1, 3, 4, 5 and 6"], "by_wavenumber_per_cm": {"0 to 20": [3.1, 0.429, 12.7, 0.44, 0.1], "20 to 40": [8.4, 0.269, 21.6, 0.45, 0.5], "40 to 60": [9.7, 0.202, 18.6, 0.45, 0.8], "60 to 80": [10.5, 0.151, 15.0, 0.45, 1.5], "80 to 100": [10.2, 0.116, 11.2, 0.43, 2.8], "100 to 120": [8.4, 0.084, 6.6, 0.38, 2.4], "120 to 140": [5.4, 0.053, 2.7, 0.29, 1.5], "140 to 160": [2.2, 0.024, 0.5, 0.19, 0.6], "160 to 180": [0.6, 0.011, 0.1, 0.06, 1.0], "180 to 200": [5.3, 0.015, 0.7, 0.13, 2.5], "200 to 220": [3.6, 0.01, 0.3, 0.09, 1.7], "220 to 240": [3.0, 0.006, 0.2, 0.06, 5.4], "240 to 260": [6.8, 0.039, 2.2, 0.17, 36.9], "260 to 280": [9.2, 0.047, 3.6, 0.21, 21.2], "280 to 300": [7.3, 0.038, 2.2, 0.19, 10.3], "300 to 320": [5.7, 0.038, 1.7, 0.17, 9.8], "320 to 340": [0.6, 0.01, 0.0, 0.07, 0.9]}}, "dielectric_response": {"method": "Perturbation theory in r²SCAN+rVV10 by our DFT code, on one shifted k-point, with the ions' part from the harmonic modes at Γ. One soft mode can dominate that part in a cell, so these are medians over cells 1, 3, 4, 5 and 6.", "known_error": "These weren't checked against measurements, and defect levels in a quenched cell's gap can inflate them. In 99 chalcogenide cells the electronic constant was a median 6% above that of a method in VASP, and the static one 9%.", "electronic_dielectric_constant": 6.16, "static_dielectric_constant": 8.32, "mean_born_charges_e": {"Ge": 2.33, "Se": -0.82}}, "run_times": ["r²SCAN+rVV10 relaxation, perturbation theory with a field and Allen–Feldman sums in our DFT code, 5 runs (100 atoms): 1,058 to 1,202 s each on 16 vCPUs (AMD EPYC).", "r²SCAN+rVV10 relaxation, perturbation theory and Allen–Feldman sums in our DFT code (100 atoms): 1,151 s on 16 vCPUs (AMD EPYC)."]}